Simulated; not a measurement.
{"formula": "La2FeCo2", "space_group": "Immm", "property": "electric field gradients and quadrupole couplings", "method": {"name": "r²SCAN", "program": "dft", "known_error": "In our tests on 74 crystals, none a known magnet or with a U, 83 quadrupole couplings lay typically 10% from the measured ones, but small ones can be far off, and in four salts with nearly degenerate d orbitals Fe's Mössbauer splittings were mostly 1.6 to 3 times too large."}, "notes": ["The gradients are for atoms at rest. Vzz is the tensor's principal value of largest size. A coupling is the size of eQVzz/h, for the isotope's tabulated quadrupole moment Q (Stone, IAEA, INDC(NDS)-0833, 2021).", "The gradients are those of the magnetic state, whose order, uneven filling of the orbitals or slight distortion can give a site a gradient or an asymmetry that the structure's symmetry forbids. Where it makes a site's atoms differ, the largest is given. An NQR line leaves out the hyperfine field of that order, which would split it.", "The remaining notes are on the crystal's structure and ground state.", "r²SCAN puts the magnetic metals Cr, Fe and Co too low in energy beside many of their compounds, so one that has been made can seem unstable, most of all where that element is among its competing phases.", "r²SCAN can give a metal moments that are too large, or that the real one lacks, and can choose the wrong order."], "caution": "Some of these results are doubtful; see the notes after them.", "structure": {"cell": {"a": 3.873, "b": 5.769, "c": 9.031}, "sites": [["La", "4i", 0, 0, 0.3033], ["Fe", "2b", 0, 0.5, 0.5], ["Co", "4g", 0, 0.2403, 0]], "relaxed_in": "r²SCAN", "starting_structure": "a calculated one from the Alexandria database"}, "values": {"sites": {"La": {"Vzz_1e21_V_per_m2": 7.52, "asymmetry": 0.94, "isotope": "139La", "quadrupole_coupling_size_MHz": 37.5, "highest_NQR_line_MHz": 7.26}, "Fe": {"Vzz_1e21_V_per_m2": 4.53, "asymmetry": 0.36}, "Co": {"Vzz_1e21_V_per_m2": -2.3, "asymmetry": 0.12, "Vzz_axis": "at 55° to its shortest bond (to Fe)", "isotope": "59Co", "quadrupole_coupling_size_MHz": 23.4, "highest_NQR_line_MHz": 5.0}}}, "ground_state": {"method": "r²SCAN", "program": "dft", "energy_above_hull_meV_per_atom": 202, "magnetic_order": "antiferromagnetic"}, "notes_on_the_results": {"notes": ["By Löwdin's projections, Co's d orbitals hold 7.88 electrons, and dxy + dx²−y² − (dxz + dyz)/2 − dz² is +0.09, with z along the axis of Vzz. These counts move charge from anions to cations, so they compare only between sites with like neighbours, and to about 0.03 electron. A positive imbalance makes Vzz more positive, but uneven p orbitals, which aren't counted, often outweigh it.", "At La and Fe, a coarser mesh of k-points may change the gradient by up to a quarter, or by 0.04 × 10²¹ V/m² where it is small.", "Where the asymmetry is near 1, Vzz's sign and axis say little.", "The remaining notes are on the crystal's structure and ground state.", "In its magnetic order, a distortion strains the crystal by up to 1.7% and shifts atoms by up to 0.01 Å, which is averaged out in the structure that is given."]}, "run_times": {"this_property": ["r²SCAN single point with electric field gradients, 2 runs (10 atoms, spin-polarised): 3.0 min (960 k-points) and 5.5 min (2,100 k-points) on 16 vCPUs (AMD EPYC).", "r²SCAN single point (10 atoms, 480 k-points, spin-polarised): 68 s on 16 vCPUs (AMD EPYC).", "Together these used 2.5 vCPU-hours."]}}